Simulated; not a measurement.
{"formula": "La4AsTe7", "space_group": "P-4m2", "property": "relaxed structure and formation energy", "method": {"name": "r²SCAN+rVV10", "program": "dft", "known_error": "On compounds with a large volume per atom in our tests, it missed measured formation enthalpies by 0.06 eV per atom and volumes by 1.7% on average. Its competing phases and elements may have used any of our builds. Put on one zero, their energies agreed within 0.13 meV per atom in nine of ten, but about one magnetic run in fifty ended in another state."}, "notes": ["A learned potential took the relaxation's first steps, and DFT finished it. No distortion of lower symmetry was looked for, except any that an order of spins or orbitals brings, so the crystal may be unstable against one.", "The values with spin–orbit coupling rest on a further run, with no atom moved. All the others leave it out.", "The hull is built from a list of measured and predicted phases of these elements, in the same method. Most of those were relaxed by a learned potential and then loosely by DFT, which in a few left the potential's cell as it was.", "The states at the Fermi level are averaged over about 0.1 eV.", "A label such as La1 counts that element's sites, in the structure's order.", "The formation energy is relative to double hcp La, grey As and trigonal Te.", "Our list of phases has no other structure of this formula, so none was compared."], "values": {"formation_energy_eV_per_atom": -1.6, "energy_above_hull_meV_per_atom": 12, "cohesive_energy_eV_per_atom": 4.73, "band_gap_eV": 0.0, "states_at_fermi_level_per_eV_per_atom": 0.15, "unenhanced_sommerfeld_coefficient_mJ_per_K2_per_mol_of_atoms": 0.35, "density_g_per_cm3": 6.83, "volume_Å3_per_atom": 30.87, "magnetic_order": "none", "formation_energy_with_spin_orbit_eV_per_atom": -1.598, "band_gap_with_spin_orbit_eV": 0.0, "states_at_fermi_level_with_spin_orbit_per_eV_per_atom": 0.15, "dimensions_of_bonding": 3, "is_polar": false, "nearest_neighbours_Å": {"As–Te": 3.15, "Te–Te": 3.15, "La–Te": 3.27}, "neighbours": {"La1": "7 Te (4 at 3.29, 2 at 3.33 and 1 at 3.39 Å) and 2 As at 3.33 Å", "La2": "9 Te (4 at 3.27, 1 at 3.32 and 4 at 3.41 Å)", "As": "4 Te at 3.15 Å and 4 La at 3.33 Å", "Te1": "4 As at 3.15 Å and 4 La at 3.33 Å", "Te2 and Te3": "4 Te at 3.15 Å and 4 La at 3.41 Å", "Te4 and Te5": "5 La at 3.27 to 3.39 Å"}, "lowest_mixture_of_other_formulas": [{"formula": "La6Te11", "space_group": "C222", "share_of_atoms": 0.85, "formation_energy_eV_per_atom": -1.717, "structure_is_from": "our own calculations"}, {"formula": "LaAsTe", "space_group": "Pnma", "share_of_atoms": 0.1, "formation_energy_eV_per_atom": -1.522, "structure_is_from": "the Materials Project"}, {"formula": "As", "share_of_atoms": 0.05}], "energy_above_that_mixture_meV_per_atom": 12}, "structure": {"cell": {"a": 4.459, "c": 18.636}, "sites": [["La", "2g", 0, 0.5, 0.1329], ["La", "2g", 0, 0.5, 0.6381], ["As", "1a", 0, 0, 0], ["Te", "1b", 0.5, 0.5, 0], ["Te", "1c", 0.5, 0.5, 0.5], ["Te", "1d", 0, 0, 0.5], ["Te", "2g", 0, 0.5, 0.3149], ["Te", "2g", 0, 0.5, 0.8162]], "relaxed_in": "r²SCAN+rVV10", "before_relaxation": {"source": "a calculated one, made by putting other elements into a structure from the Materials Project or the Crystallography Open Database and relaxing it with the learned potential PET-OMat", "space_group": "P-4m2", "cell": {"a": 4.48, "c": 18.666}, "sites": [["La", "2g", 0, 0.5, 0.1322], ["La", "2g", 0, 0.5, 0.6395], ["As", "1a", 0, 0, 0], ["Te", "1b", 0.5, 0.5, 0], ["Te", "1c", 0.5, 0.5, 0.5], ["Te", "1d", 0, 0, 0.5], ["Te", "2g", 0, 0.5, 0.3146], ["Te", "2g", 0, 0.5, 0.8176]]}}, "notes_on_the_results": {"notes": ["Through its 2 As and 7 Te, La1 shares faces with 4 La, edges with 8 La, and corners with 4 La. Through its 9 Te, La2 shares faces with 4 La, edges with 8 La, and corners with 4 La.", "No lower state came from starting with parallel or opposed spins."]}, "run_times": {"relaxation_and_ground_state": ["r²SCAN+rVV10 single point, 10 runs: from 15 s (12 atoms, 100 k-points, light settings) to 1.8 min (12 atoms, 98 k-points, spin-polarised, light settings) on 4 vCPUs, summing to 7.5 min.", "r²SCAN+rVV10 single point (24 atoms, 64 k-points, spin-polarised, light settings): 24 s on 16 vCPUs (Intel Xeon).", "r²SCAN+rVV10 relaxation (12 atoms, 98 k-points, 6 steps): 40 s on 4 vCPUs (Intel Xeon 6975P-C).", "r²SCAN+rVV10 relaxation (12 atoms, 256 k-points, 5 steps): 5 s on one H100 GPU.", "r²SCAN+rVV10 single point with band energies (12 atoms, 243 k-points, bands at 77 k-points): 51 s on 4 vCPUs (Intel Xeon 6975P-C).", "r²SCAN+rVV10 single point with density of states (12 atoms, 50 k-points, 400-point k-mesh for the density of states): 34 s on 4 vCPUs (Intel Xeon 6975P-C).", "r²SCAN+rVV10+SOC single point with density of states (12 atoms, 50 k-points, 400-point k-mesh for the density of states): 5 s on one H100 GPU.", "Together these used 45 vCPU-minutes and 9 s of an H100."]}}